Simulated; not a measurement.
{"formula": "AlPO4", "space_group": "P3_121", "property": "large polarons", "method": {"name": "r²SCAN, by Fröhlich's model and Feynman's solution of it, from the band masses, the Born charges and the vibrations at Γ", "program": "dft", "known_error": "In our tests on six simple semiconductors and halides, the electrons' coupling lay within 20% of the value that follows from measurements in five (listed by Devreese, arXiv:cond-mat/0004497) and was half of it in CuCl (whose measured phonon we took from memory), and holes, edges of d or f bands and compounds of Pb, Bi or Po weren't tested."}, "notes": ["Masses are in electron masses, at the polar phonons' energy from each band edge, and α is the Fröhlich coupling. The model leaves out short-range forces, which can trap a carrier whatever its α.", "Here k is in the reciprocal vectors of the cell that is given.", "The remaining notes are on the crystal's structure and ground state.", "The gap in r²SCAN is typically 20 to 30% too narrow, by our tests."], "structure": {"cell": {"a": 4.952, "c": 10.972}, "sites": [["Al", "3a", 0.4658, 0, "1/3"], ["P", "3b", 0.4659, 0, "5/6"], ["O", "6c", 0.1229, 0.7069, 0.2694], ["O", "6c", 0.1557, 0.7413, 0.7833]], "relaxed_in": "r²SCAN", "starting_structure": "a measured one from the Crystallography Open Database"}, "values": {"electron_frohlich_coupling": 1.93, "electron_polaron_binding_meV": 176, "electron_polaron_mass_m_e": 0.74, "hole_frohlich_coupling": null, "hole_polaron_binding_meV": null, "hole_polaron_mass_m_e": null, "mean_longitudinal_polar_phonon_meV": 89}, "ground_state": {"method": "r²SCAN", "program": "dft", "energy_above_hull_meV_per_atom": 0, "magnetic_order": "none"}, "notes_on_the_results": {"notes": ["ε∞ is 2.32 and ε₀ is 4.49, and 1/ε∞ − 1/ε₀, as a mean over directions, is 0.208. The longitudinal polar modes that screen most lie between 36 and 154 meV. One mean stands for them only roughly.", "Electrons, at Γ: the conductivity mass is 0.51, and α uses ⟨√m⟩² = 0.51. Summed over the polar modes, α is 1.93, and with a mean phonon of 89 meV the length √(ħ/2mω) is 9.1 Å. The polaron is bound by 176 meV, and its mass is 0.74.", "Holes, at K: the conductivity mass is 5.1, and α uses ⟨√m⟩² = 7.2. Summed over the polar modes, α is 7.26, and with a mean phonon of 89 meV the length √(ħ/2mω) is 2.4 Å. The polaron is bound by 754 meV, and its mass is 600. With the band's anisotropy, the coupling is taken to add to the polaron's mass as α = 10.10 would in a round band. By direction and band, the masses run from about 1.9 to 16 or more, so one mass stands for them only roughly. The polaron's binding and mass are unsure, since so strongly coupled a carrier may well trap itself and hop, which a large polaron's model doesn't describe. None of these numbers for the holes counts as a value, since in r²SCAN another valley at a point near k = (0, 0.33, 0.34), or a flat stretch of the band, lies within 0.05 eV of their edge, and the model leaves that out."]}, "run_times": {"this_property": ["r²SCAN DFPT Γ-point phonons, permittivity and Born charges with their ground state (18 atoms, 75 k-points, further k-points of its own for the field's response): 34 s on 16 vCPUs (AMD EPYC).", "r²SCAN single point with band energies, 2 runs (18 atoms, 75 k-points): 12 s (bands at 56 k-points) and 13 s (bands at 70 k-points) on 16 vCPUs (AMD EPYC).", "r²SCAN single point with band energies, 3 runs (18 atoms, 75 k-points): from 12 s (bands at 11 k-points) to 17 s (bands at 29 k-points) on 4 vCPUs (AMD EPYC), summing to 45 s.", "Together these used 19 vCPU-minutes."]}}